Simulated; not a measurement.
{"formula": "Sr5Zn2Bi5", "space_group": "C2/m", "property": "plasma frequency and Fermi velocity", "method": {"name": "r²SCAN+rVV10", "program": "The DFT code and BoltzTraP2 26.3.1", "known_error": "In our tests on 28 metals, its plasma frequencies missed the measured ones by 13% in the median and were mostly too high, most of all in the magnets Fe and FeSn, at 1.7 and 2.6 times the measured."}, "notes": ["BoltzTraP2 interpolated the bands from 390 irreducible k-points. The sums over the Fermi surface are at 300 K, without spin–orbit coupling. The plasma frequency is Drude's, unscreened. All electrons are taken to have one mean free path λ, which isn't calculated. Correlations that make electrons heavier are left out."], "values": {"plasma_frequency_eV": 1.84, "rms_fermi_velocity_1e5_m_per_s": 3.88, "resistivity_times_mean_free_path_1e-16_ohm_m2": 60.8, "lowest_plasma_frequency_eV": 0.74, "highest_plasma_frequency_eV": 2.34, "resistivity_times_mean_free_path_along_best_axis_1e-16_ohm_m2": 35.8, "resistivity_times_mean_free_path_along_worst_axis_1e-16_ohm_m2": 302}, "structure": {"cell": {"a": 16.94, "b": 4.6, "c": 13.025, "beta": 129.13}, "sites": [["Sr", "2a", 0, 0, 0], ["Sr", "4i", 0.3121, 0, 0.4076], ["Sr", "4i", 0.3772, 0, 0.1808], ["Zn", "4i", 0.3975, 0, 0.7663], ["Bi", "2c", 0, 0, 0.5], ["Bi", "4i", 0.0771, 0, 0.3267], ["Bi", "4i", 0.2993, 0, 0.8685]], "relaxed_in": "r²SCAN+rVV10", "starting_structure": "a calculated one from the Alexandria database"}, "ground_state": {"method": "r²SCAN+rVV10", "program": "dft", "energy_above_hull_meV_per_atom": 90, "magnetic_order": "none"}, "notes_on_the_results": {"notes": ["The plasma frequency is 2.34 eV along b, 2.03 at 6° from [10−1] and 0.74 at 13° from [101], with a root mean square of 1.84. On their own k-mesh, these sums have 0.28 states per eV and atom at the Fermi level.", "The resistivity times λ is 35.8 × 10⁻¹⁶ Ω m² along b, 55.3 at 7° from [10−1] and 302 at 12° from [101], with a harmonic mean of 60.8."]}, "run_times": {"this_property": ["r²SCAN+rVV10 single point with band energies, 5 runs (12 atoms, 120 k-points): from 11 s (bands at 55 k-points) to 73 s (bands at 390 k-points) on 16 vCPUs, summing to 3.0 min.", "BoltzTraP2, band interpolation and Boltzmann transport, 3 runs (12 atoms, 4 bands): from 2 s (55 irreducible k-points) to 2 s (390 irreducible k-points) on 4 vCPUs (Intel Xeon), summing to 6 s.", "Together these used 48 vCPU-minutes."]}}